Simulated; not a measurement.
{"series": "Selective deposition: Mo(C₆H₆)₂ [bis(benzene)molybdenum], after each inhibitor, on two surfaces. The first is bare Mo(110), and the second is amorphous SiO₂ with 4.1 OH per nm²", "what_changes": "the inhibitor", "about": "These values are gathered from the members' own records, and the series may have further members that aren't given here. A pair of members is compared in the methods that have both. The methods disagree on it if two put it in opposite orders, each by more than any stated margin, and it's otherwise too close to tell if one is within that margin. Signs are counted likewise. A percentage is null where the mean size is within the margin. Agreement between methods doesn't show that they're right.", "quantities": [{"quantity": "the inhibitor's binding energy on the first clean surface less that on the second, in eV, which is negative where the first binds it more strongly", "methods_and_checks": ["Plane-wave PAW DFT, on periodic slabs. Learned potentials quenched any glass and proposed the poses and paths, and r²SCAN+rVV10 refined the lowest, so it gives the structures, bond lengths and charges. The other functionals' energies are single points on those structures, with hybrids only where the slab has a gap. A lower pose or path may exist, and only a few sorts of first reaction were searched. This method's transition states missed our check against measurements: r²SCAN+rVV10 put 18 of 19, mostly of small molecules on silicon and metals, lower against the gas than experiments do, and was off by 0.38 eV on average (76% of their mean size, or 3.7 decades in a rate at 250 °C), and rev-vdW-DF2 by 0.30 eV (59%). A second check judged r²SCAN+rVV10's mean errors by pass marks that we fixed beforehand. Its measurements are mostly of small molecules, and its desorptions mostly of weakly bound ones, near 200 K. The 55 free-energy barriers to desorption from metals were 22% off, mostly too high, which passes, but is no better than guessing one value for all (rev-vdW-DF2 was 30% off, mostly too low, and misses). Without Au and Ag r²SCAN+rVV10's error is 32%, which would miss. The 31 on bare oxides and graphite were 18% off, which passes (rev-vdW-DF2 was 29% off, and misses). The 20 prefactors of desorption were 1.5 decades off, mostly too high, which only just passes, but is no better than guessing one value for all. The 16 free-energy barriers to a first reaction on metals were 26% off, mostly too low, which misses (rev-vdW-DF2 was 26% off, mostly too low, and misses). The 14 free-energy barriers to a layer's decomposition on metals were 51% off, mostly too high, which misses, and is no better than guessing one value for all (rev-vdW-DF2 was 50% off, and misses). The worst was four times too high, in a perfect layer that left its fragments no free site, and 3 more layers gave no value. The 10 chances that a precursor reacts at a collision were 4.2 decades off, too high in 8, which misses, and is no better than guessing one value for all (rev-vdW-DF2 was 4.0 decades off, too high in 8, and misses). About half of those references are our estimates from the dose that saturates a face, whereas the calculation is for its best site. The 12 chances that H₂ or CH₄ reacts at a collision with a metal were 1.6 decades off, too high in 12, which passes (rev-vdW-DF2 was 1.0 decades off, too high in 10, and passes). The 43 full layers' densities were 27% off, which misses. On metals the outcome was right for 42 of 43 molecules that react on heating, and 18 of 27 that leave whole, which misses. Another 5 of its slowest cases hadn't ended. No rate was checked for a precursor of Mo, Ru or Hf, on a native oxide, or for any precursor on a layer. These are calculated steps on ideal slabs, and no forecast of whether or where a film grows, even where the methods agree. A rule that we built on such steps called 22 of 50 published cases of selective deposition rightly (44%), where always saying “no selectivity” gets 25."], "members": [{"member": "AcOH [acetic acid]", "note": "Its binding on Mo(110) has these doubts. The bound molecule has a bond far longer than in the gas (C–O, by 20%), so it's only loosely called whole.", "r²SCAN+rVV10": -0.84, "rev-vdW-DF2": -0.64, "optB88-vdW": -0.54}, {"member": "BuSH [butanethiol]", "r²SCAN+rVV10": -1.11, "rev-vdW-DF2": -0.96, "optB88-vdW": -0.7}, {"member": "Hacac [acetylacetone (enol)]", "r²SCAN+rVV10": -1.77, "rev-vdW-DF2": -1.48, "optB88-vdW": -1.11}, {"member": "SiMe₂(NMe₂)₂ [bis(dimethylamino)dimethylsilane]", "note": "Its binding on Mo(110) has these doubts. The bound molecule comes within 3.0 Å of its periodic image, so its energy includes that contact.", "r²SCAN+rVV10": -0.54, "rev-vdW-DF2": -0.32, "optB88-vdW": -0.01}, {"member": "SiMe₃(NMe₂) [(dimethylamino)trimethylsilane]", "r²SCAN+rVV10": -0.25, "rev-vdW-DF2": -0.04, "optB88-vdW": 0.15}, {"member": "aniline", "r²SCAN+rVV10": -2.34, "rev-vdW-DF2": -2.13, "optB88-vdW": -1.64}], "agreement": {"margin": 0.05, "all methods": {"on_each_member's_sign": {"agree": 4, "disagree": 1, "too_close_to_tell": 1}, "on_each_pair's_order": {"agree": 15, "disagree": 0}}, "rev-vdW-DF2 against r²SCAN+rVV10": {"on_each_member's_sign": {"agree": 5, "disagree": 0, "too_close_to_tell": 1}, "on_each_pair's_order": {"agree": 15, "disagree": 0}, "mean_difference": 0.213, "mean_absolute_difference_as_percent_of_the_mean_size": 18.7, "mean_absolute_difference_in_changes_between_members_as_percent_of_their_mean_size": 5.3}, "optB88-vdW against r²SCAN+rVV10": {"on_each_member's_sign": {"agree": 4, "disagree": 1, "too_close_to_tell": 1}, "on_each_pair's_order": {"agree": 15, "disagree": 0}, "mean_difference": 0.5, "mean_absolute_difference_as_percent_of_the_mean_size": 43.8, "mean_absolute_difference_in_changes_between_members_as_percent_of_their_mean_size": 20.1}}}]}